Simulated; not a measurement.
{"formula": "TiTe3", "space_group": "Cmcm", "property": "one free layer's structure and bands, and the energy to peel it off the crystal", "method": {"name": "r²SCAN+rVV10", "program": "dft", "known_error": "In our tests its exfoliation energies lay within the wide scatter of measurements for three crystals and 35% under the one measurement for a fourth, and of gapless layers only graphene has been compared, whose work function it put 0.3 eV too low."}, "notes": ["The layer's values leave out spin–orbit coupling.", "The shortest contact between the crystal's layers is Te–Te.", "The layer was relaxed with about 14 Å of vacuum between its images, keeping its symmetry, and wasn't tested for distortions or unstable vibrations. Its cell is converged to about 0.3% by its stress, with any steps made between relaxations in fixed cells.", "The space group and the ground state are the bulk crystal's, as are the sizes of the errors in the later notes, though their warnings about the method hold for the layer too."], "caution": "Some of these results are doubtful; see the notes after them.", "values": {"exfoliation_energy_meV_per_Å2": 23.2, "exfoliation_energy_meV_per_atom": 64, "exfoliation_energy_from_a_better_stacking_meV_per_Å2": 25.1, "layer_band_gap_eV": 0.0, "layer_states_at_fermi_level_per_eV_per_atom": 0.37, "layer_work_function_eV": 4.9, "layer_magnetic_order": "none", "layer_thickness_between_outermost_nuclei_Å": 6.55, "layer_strain_when_freed_percent": {"least": -0.3, "greatest": -0.2}, "layer_spacing_in_the_crystal_Å": 10.01, "shortest_contact_between_layers_Å": 3.97}, "structure": {"free_layer": {"layer_group_in_its_standard_setting": "pmmn", "cell": {"a": 3.737, "b": 5.875, "gamma": 90.0}, "columns": ["element", "x", "y", "height_Å"], "atoms": [["Ti", 0.25, 0.75, -1.662], ["Ti", 0.75, 0.25, 1.662], ["Te", 0.75, 0.5127, -3.277], ["Te", 0.75, 0.9873, -3.277], ["Te", 0.25, 0.25, -0.465], ["Te", 0.75, 0.75, 0.465], ["Te", 0.25, 0.0127, 3.277], ["Te", 0.25, 0.4873, 3.277]], "relaxed_in": "r²SCAN+rVV10"}, "bulk_crystal": {"cell": {"a": 5.888, "b": 20.017, "c": 3.75}, "sites": [["Ti", "4c", 0, 0.1676, 0.25], ["Te", "4c", 0, 0.7264, 0.25], ["Te", "8g", 0.2367, 0.9125, 0.25]], "relaxed_in": "r²SCAN+rVV10", "starting_structure": "a calculated one from the Alexandria database"}}, "ground_state": {"method": "r²SCAN+rVV10", "program": "dft", "energy_above_hull_meV_per_atom": 45, "magnetic_order": "none"}, "notes_on_the_results": {"notes": ["By an estimate from runs of rigid layers, the crystal would gain 1.9 meV/Å² by sliding its layers to another stacking."]}, "run_times": {"this_property": ["r²SCAN+rVV10 single point, 21 runs (8 atoms): from 16 s (150 k-points, spin-polarised, cell with vacuum) to 44 s (1,050 k-points) on 16 vCPUs (AMD EPYC), summing to 11 min.", "r²SCAN+rVV10 single point, 2 runs (8 atoms, 150 k-points, cell with vacuum): 35 to 42 s each on 4 vCPUs.", "r²SCAN+rVV10 relaxation in a fixed cell, 4 runs (8 atoms, 150 k-points, cell with vacuum, 4 steps): 15 to 19 s each on 16 vCPUs (AMD EPYC), summing to 68 s.", "r²SCAN+rVV10 single point with band energies (8 atoms, 150 k-points, bands at 140 k-points, cell with vacuum): 27 s on 16 vCPUs (AMD EPYC).", "Together these used 3.5 vCPU-hours."]}}